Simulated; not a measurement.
{"fragment": "AlH3Br", "formula": "AlH3Br", "face": "Al₃Ta(110)", "about": "Part of a network of reactions for the thermal atomic layer deposition of Al3Ta on itself. The slab was cut from the crystal at rev-vdW-DF2's lattice (a = 3.846, c = 8.550 Å), and is 8.1 Å thick, with its lowest 57% of atoms held and Al outermost. In rev-vdW-DF2 it had the lowest surface energy of 23 endings of 9 low-index faces that aren't polar, each in its smallest cell, at chemical potentials midway between those of the film's equilibria with its two neighbouring solids. In rev-vdW-DF2's tests of this slab with Cl, CO and an adatom, a finer k-mesh than the energies' moved an energy of adsorption by up to 0.01 eV (0.7%), a wider cell (where the site was the same) by 0.01 eV (0.6%), and more held layers by 0.04 eV (2.3%), where the percentages are of those energies' mean size.", "method": "Plane-wave PAW DFT. rev-vdW-DF2 made the structures and vibrations, from starts that learned potentials proposed, and r²SCAN+rVV10, optB88-vdW and RPBE are single points on those structures. optB88-vdW is close kin to rev-vdW-DF2, so their agreement shows little, and RPBE has no dispersion, so it binds large fragments too weakly. A star marks what is adsorbed. Each fragment is alone in its cell on a clean face, where a film that grows is crowded and rough. Energies are electronic, with no zero-point energy unless they say so. The slab is Al66Ta18, with its lowest 48 atoms held, in a cell of 1.40 nm² by 25 Å, with a dipole correction. Its k-mesh is 2×2 shifted for structures and 3×3 for energies, which are extrapolated from a Gaussian smearing of 0.2 eV. Each energy had a search for lower electronic states. rev-vdW-DF2's also tested for a magnet, and the other methods have spin only where it found one. Free molecules and solids were relaxed in rev-vdW-DF2 too, in cells and meshes of their own, and each method has one cutoff for them and the slab. Atoms count as bonded within 1.22 times the sum of their covalent radii plus 0.1 Å, and hollows of different stacking aren't told apart. Wavenumbers are with the slab held still, so by the reduced mass the stretch of a bond to one of its atoms is too low, by up to about half where that atom is much the lighter.", "search": "The learned potential PET-MAD relaxed 40 starts, which were made by docking it at random sites. It then tried 16 changes to the lowest. Another learned potential relaxed 96 more starts. DFT relaxed 3 of the proposed structures.", "known_errors": ["Against 9 binding energies of H, O and small molecules on Ru, Rh and Ir, derived from measurements, the mean absolute error was 0.33 eV (29% of the mean size) in rev-vdW-DF2, 0.49 (43%) in r²SCAN+rVV10, 0.33 (29%) in optB88-vdW and 0.29 (25%) in RPBE. In rev-vdW-DF2, all of them were too strong. RPBE's error is mostly that of NH₃ and two alkanes, which it binds too weakly or not at all. In rev-vdW-DF2, 7 differences between them of over 0.2 eV (0.61 on average) were 25% off, and 100% had the right sign. So rev-vdW-DF2 missed our pass mark (0.2 eV and 25%, with differences under 50% off and 85% right in sign). Trends between faces are barely tested. No measured case had a halogen, a precursor or a large ligand, or was on Mo or a compound.", "In all 26 whole reactions that were checked against tabulated enthalpies (of metal halides, carbonyls and RuO₄), all four methods put the way from the gaseous precursor to the film too far uphill, by a mean 1.6 to 1.9 eV a molecule (47% to 57% of the mean size). Their spread doesn't show this error, and how it's shared among the steps is unknown.", "A random 75 early fragments were searched again, about three times as hard and from another seed. In rev-vdW-DF2 that found a state over 0.1 eV lower (3% of a mean formation energy) in 6 of them, by at most 0.8 eV. The larger ones among them had had about 50 to 65 starts on PET-MAD, where later ones have 112."], "first_starts_that_became_something_else_on_PET-MAD": {"AlH2Br* + H*": 11, "AlH3* + Br*": 5, "AlHBr* + H2*": 1, "AlH2* + Br* + H*": 1}, "formation_energy_eV": {"reaction": "Al(solid) + HBr(g) + H2(g) → AlH3Br*", "rev-vdW-DF2": -2.42, "r²SCAN+rVV10": -2.61, "optB88-vdW": -2.57, "RPBE": -1.79, "range": "0.82 eV, 35% of their mean size (0.19 eV without RPBE)", "signs": "agree"}, "in_rev-vdW-DF2": {"bonded": "Al to 4 Al and 1 Ta; Br to 1 Al; H to 1 Al (×3)", "bonds_to_the_slab_Å": {"Al1–Al(s)": [2.69, 2.75, 2.78, 2.97], "Al1–Ta(s)": [2.72], "Br2–Al(s)": [2.65], "H3–Al(s)": [1.73], "H4–Al(s)": [1.78], "H5–Al(s)": [1.84]}, "own_bonds_Å": {"Al1–Br2": 2.5, "Al1–H3": 1.88, "Al1–H4": 1.85, "Al1–H5": 1.75}, "bader_charge_e": -1.48, "bader_charges_e": {"Al1": 1.74, "Br2": -0.79, "H3": -0.81, "H4": -0.81, "H5": -0.81}, "work_function_eV": {"clean": 4.01, "with_it": 4.36}, "d_band_centre_of_the_bonded_atoms_when_clean_eV": 0.47, "largest_move_of_a_slab_atom_Å": 0.18, "wavenumbers_cm-1": "52 61 117 218 243 309 529 617 723 812 927 1025 1215 1263 1325", "poses_and_their_eV_above_it_on_the_structures_mesh": [["Al to 4 Al and 1 Ta; Br to 1 Al; H to 1 Al (×3)", 0.0], ["Al to 2 Al and 1 Ta; H to 1 Al (×2); H to 1 Al and 1 Ta", 0.38], ["Al to 2 Al and 1 Ta; Br to 1 Al; H to 1 Al; H to 1 Al and 1 Ta", 0.44]], "structure_Å": "Al1 0.00 0.00 1.37; Br2 1.58 -1.49 2.61; H3 1.19 1.41 1.75; H4 -1.22 -1.35 1.73; H5 -1.17 1.24 1.78; Ta(s) 0.11 -0.12 -1.35; Al(s) 1.50 -2.21 0.06; Al(s) -1.31 1.96 0.09; Al(s) -1.28 -2.14 0.14; Al(s) 1.49 1.96 0.13"}, "run_times": ["a search for a fragment's poses with the learned potential PET-MAD (89 atoms): 258 s on 16 vCPUs (AMD EPYC).", "relaxations with a learned potential, and not DFT (89 atoms): 17 s on one shared H100.", "rev-vdW-DF2 relaxation of a slab, 4 runs (84 to 89 atoms): 35 to 251 s each on 16 vCPUs (AMD EPYC, Intel Xeon).", "rev-vdW-DF2 single point on a slab, with a search for lower electronic states, 3 runs (84 to 89 atoms): 18 to 269 s each on 16 vCPUs (AMD EPYC, Intel Xeon).", "r²SCAN+rVV10 single point on a slab, with a search for lower electronic states, 2 runs (84 to 89 atoms): 126 to 131 s each on 16 vCPUs (AMD EPYC).", "optB88-vdW single point on a slab, with a search for lower electronic states, 2 runs (84 to 89 atoms): 29 to 111 s each on 16 vCPUs (AMD EPYC, Intel Xeon).", "RPBE single point on a slab, with a search for lower electronic states, 2 runs (84 to 89 atoms): 28 to 160 s each on 16 vCPUs (AMD EPYC, Intel Xeon).", "rev-vdW-DF2 force constants of an adsorbate by finite differences in the DFT code (89 atoms): 392 s on 16 vCPUs (AMD EPYC)."]}